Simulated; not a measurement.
{"material": "amorphous Al₆₆Si₃₄ oxide", "family": "silicate glasses and oxynitrides", "design": {"base": "Al", "second": "Si", "second_percent": 34, "third": null, "third_percent": 0, "fourth": null, "fourth_percent": 0, "nitrogen": 0}, "nominal_atomic_percent": {"Al": 24.72, "O": 62.55, "Si": 12.73}, "method": "One cell of this glass, which learned potentials quenched from the melt and DFT then relaxed. One cell's values scatter about the glass's. Springs kept the hot anions from pairing. So fast a quench leaves more disorder than a real glass has, and the composition may really crystallise or unmix. VASP then calculated the cells in r²SCAN+rVV10 at one k-point, without spin. A cell counts as relaxed if no force is over 0.15 eV/Å. A learned potential proposes how the ions follow a strain or a field, and directions in which it slides are pinned. That can leave one cell's modulus a fifth too high. The moduli are Voigt's averages, an upper bound. Neighbours are counted within 1.32 times the cation's usual distance to its three nearest anions, and their means are over the cations. The mean bond length averages each kind of bond's median. The formation energy is from the elements' crystals and molecules, whose runs had their own cutoff and k-meshes, with no correction. The electrons' responses are plain r²SCAN's. The spectrum is of independent electrons on a finer mesh, with the empty bands raised by HSE06's shift. Tauc's line is fitted where α is 30,000 to 200,000 per cm, and no gap is given where it ends well below the cells' lowest transitions. The index is at 633 nm, from ε∞ in a finite field, with that spectrum's dispersion.", "check_against_measurements": {"summary": "Against measurements on dense films and bulk glasses of oxides and oxynitrides, this method's mean error, and its root-mean-square error in a change, were: density 1% low and 5% (45 cases); Young's modulus 18% low and 21% (29 cases); index 1% high and 3% (34 cases); dielectric constant κ 3% low and 37% (76 cases); Tauc gap 13% low and 23% (31 cases, and 1 with no value). Over amorphous materials of all sorts, they were 1% high and 2% for 50 bond lengths, and 1% high and 13% for 53 coordination numbers. No formation energy or thermal conductivity was compared.", "properties": {"density": {"bar": "met", "least_change_taken_as_resolved": "12%"}, "Young's modulus": {"bar": "missed, with an error in a change of 21% (23% among films), against a bar of 11% and 64% for predicting no change", "least_change_taken_as_resolved": "26%"}, "refractive index": {"bar": "missed, with an error in a change of 4.1% among films, against a bar of 3.5% and 19% for predicting no change", "least_change_taken_as_resolved": "7%"}, "dielectric constant κ": {"bar": "missed, with an error in a change of 37% (45% among films), against a bar of 15% and 90% for predicting no change", "least_change_taken_as_resolved": "57%"}, "Tauc gap": {"bar": "missed, with an error in a change of 23%, against a bar of 9% and 39% for predicting no change", "least_change_taken_as_resolved": "26%"}, "mean bond length": {"bar": "missed, with an error in a change of 2.7% among films, against a bar of 2% and 22% for predicting no change", "least_change_taken_as_resolved": "4%"}, "mean coordination number": {"bar": "missed, with an error in a change of 13% (15% among films), against a bar of 10% and 69% for predicting no change", "least_change_taken_as_resolved": "17%"}}}, "atoms_in_the_cell": {"Al": 24, "O": 60, "Si": 12}, "density_g_per_cm3": 2.981, "youngs_modulus_gpa": 137.42, "mean_coordination": 4.389, "mean_bond_length_angstrom": 1.761, "formation_energy_ev_per_atom": -3.087, "static_dielectric_constant": 7.287, "refractive_index": 1.635, "tauc_gap_ev": 6.091, "bulk_modulus_gpa": 94.582, "shear_modulus_gpa": 54.625, "electronic_dielectric_constant": 2.638, "hse06_gap_between_levels_at_gamma_ev": 5.382, "failures": [], "structure_from_the_learned_potential": {"cubic_cell_side_angstrom": 10.281, "positions_angstrom": {"Al": [[6.859, 8.698, 2.175], [0.64, 4.779, 0.818], [2.679, 9.633, 1.892], [5.987, 5.163, 5.679], [0.769, 4.495, 6.463], [2.748, 10.081, 9.294], [2.16, 2.18, 1.207], [1.655, 3.222, 8.758], [2.647, 1.315, 6.796], [7.061, 3.512, 3.277], [4.91, 7.76, 4.789], [0.152, 0.52, 8.76], [9.291, 5.725, 8.565], [7.804, 5.0, 0.523], [1.108, 0.542, 3.958], [9.751, 9.538, 6.024], [2.198, 5.905, 8.748], [8.414, 0.472, 3.204], [8.256, 1.781, 7.492], [10.093, 8.189, 2.788], [5.787, 2.111, 6.144], [6.191, 4.129, 8.559], [2.966, 5.902, 4.529], [3.504, 4.056, 6.993]], "O": [[5.654, 7.592, 3.056], [7.089, 0.759, 6.44], [9.72, 0.167, 4.443], [6.62, 0.01, 3.08], [9.032, 3.038, 6.5], [2.357, 5.318, 6.157], [8.534, 4.628, 4.269], [5.534, 4.7, 2.56], [1.752, 3.063, 6.967], [9.641, 7.405, 8.798], [5.057, 1.268, 4.783], [7.109, 6.447, 1.346], [1.08, 9.3, 9.237], [8.258, 2.201, 3.963], [0.713, 4.546, 2.491], [9.645, 0.538, 7.227], [0.669, 4.885, 8.323], [9.48, 5.292, 0.092], [5.179, 4.833, 7.229], [8.268, 8.702, 6.254], [5.704, 8.872, 5.757], [4.438, 0.045, 9.561], [7.247, 6.351, 5.496], [2.921, 8.322, 0.816], [4.42, 6.278, 0.999], [9.65, 5.675, 6.41], [8.527, 8.976, 2.623], [5.739, 2.294, 2.428], [2.844, 4.169, 3.992], [0.091, 7.815, 1.09], [9.153, 9.788, 9.901], [0.885, 8.595, 6.247], [1.265, 9.377, 2.948], [6.524, 9.248, 8.26], [7.811, 3.801, 1.741], [4.019, 0.077, 2.697], [2.228, 0.549, 0.691], [5.78, 3.916, 0.005], [8.897, 1.151, 1.644], [9.152, 1.846, 9.238], [4.717, 6.0, 4.827], [0.431, 3.492, 4.815], [6.877, 0.901, 10.054], [7.609, 5.131, 8.901], [1.948, 5.949, 0.283], [6.296, 3.562, 5.022], [1.454, 2.047, 2.88], [3.583, 3.13, 1.284], [2.62, 6.67, 2.911], [9.657, 7.048, 4.082], [4.126, 2.368, 6.883], [1.153, 3.194, 0.17], [6.707, 2.704, 7.716], [2.017, 0.881, 5.296], [1.79, 1.363, 8.608], [3.19, 7.866, 5.326], [3.082, 4.36, 8.708], [2.597, 7.351, 7.948], [2.977, 9.822, 7.391], [6.218, 8.854, 0.601]], "Si": [[8.786, 6.123, 5.067], [10.12, 8.414, 9.92], [5.247, 0.902, 3.285], [5.112, 3.483, 1.413], [8.434, 0.932, 0.159], [9.069, 3.223, 4.923], [1.46, 3.599, 3.516], [6.89, 9.398, 6.678], [2.921, 6.809, 1.34], [2.407, 8.407, 6.703], [5.95, 9.855, 9.663], [5.668, 6.266, 2.011]]}}, "structure_relaxed_by_dft": {"cubic_cell_side_angstrom": 10.27, "positions_angstrom": {"Al": [[6.86, 8.688, 2.183], [0.632, 4.769, 0.825], [2.678, 9.615, 1.887], [5.973, 5.165, 5.666], [0.758, 4.482, 6.456], [2.748, 10.073, 9.279], [2.153, 2.171, 1.204], [1.65, 3.219, 8.751], [2.645, 1.324, 6.788], [7.052, 3.509, 3.276], [4.892, 7.763, 4.77], [0.156, 0.53, 8.753], [9.274, 5.719, 8.563], [7.792, 4.98, 0.519], [1.111, 0.544, 3.955], [9.741, 9.534, 6.02], [2.187, 5.901, 8.74], [8.409, 0.47, 3.206], [8.249, 1.788, 7.489], [10.095, 8.175, 2.783], [5.783, 2.114, 6.139], [6.174, 4.133, 8.548], [2.959, 5.891, 4.523], [3.495, 4.059, 6.979]], "O": [[5.647, 7.586, 3.049], [7.082, 0.761, 6.442], [9.714, 0.176, 4.445], [6.619, 0.01, 3.076], [9.037, 3.041, 6.499], [2.345, 5.316, 6.143], [8.521, 4.619, 4.254], [5.528, 4.688, 2.565], [1.748, 3.059, 6.962], [9.619, 7.401, 8.784], [5.056, 1.264, 4.786], [7.103, 6.428, 1.344], [1.082, 9.294, 9.219], [8.241, 2.191, 3.963], [0.722, 4.537, 2.494], [9.632, 0.544, 7.222], [0.661, 4.879, 8.314], [9.466, 5.284, 0.096], [5.167, 4.836, 7.216], [8.262, 8.694, 6.237], [5.696, 8.862, 5.745], [4.436, 0.045, 9.552], [7.234, 6.346, 5.47], [2.922, 8.305, 0.815], [4.409, 6.255, 0.999], [9.63, 5.661, 6.401], [8.526, 8.959, 2.639], [5.727, 2.284, 2.428], [2.858, 4.15, 3.997], [0.098, 7.811, 1.089], [9.151, 9.796, 9.887], [0.882, 8.59, 6.241], [1.266, 9.366, 2.948], [6.522, 9.228, 8.254], [7.793, 3.77, 1.727], [4.016, 0.065, 2.694], [2.227, 0.542, 0.686], [5.764, 3.915, 10.269], [8.91, 1.146, 1.651], [9.145, 1.861, 9.228], [4.709, 6.001, 4.811], [0.432, 3.493, 4.81], [6.872, 0.908, 10.042], [7.595, 5.127, 8.889], [1.935, 5.935, 0.284], [6.29, 3.561, 5.02], [1.455, 2.037, 2.877], [3.57, 3.129, 1.285], [2.606, 6.655, 2.912], [9.667, 7.025, 4.067], [4.124, 2.374, 6.875], [1.147, 3.189, 0.171], [6.703, 2.714, 7.703], [2.016, 0.896, 5.289], [1.8, 1.365, 8.602], [3.182, 7.865, 5.319], [3.073, 4.36, 8.697], [2.596, 7.348, 7.944], [2.976, 9.821, 7.38], [6.229, 8.843, 0.605]], "Si": [[8.776, 6.117, 5.054], [10.11, 8.41, 9.905], [5.243, 0.895, 3.286], [5.106, 3.475, 1.413], [8.428, 0.95, 0.165], [9.06, 3.216, 4.917], [1.469, 3.586, 3.517], [6.88, 9.387, 6.669], [2.911, 6.792, 1.337], [2.407, 8.403, 6.696], [5.95, 9.841, 9.656], [5.66, 6.255, 2.009]]}}, "run_times": ["melt and quench on the learned potential PET-MAD-S 1.6 (with VASP's single points, to correct its pressure), 4 runs (96 to 104 atoms): 2,760 to 6,846 s each on 4 vCPUs (AMD EPYC, Intel Xeon).", "r²SCAN+rVV10 relaxation in VASP, 6 runs (96 to 104 atoms): 166 to 361 s each on 16 vCPUs (AMD EPYC, Intel Xeon).", "r²SCAN response to a field in VASP, 4 runs (96 to 104 atoms): 445 to 1,262 s each on 16 vCPUs (AMD EPYC, Intel Xeon).", "r²SCAN+rVV10 force constants in VASP, 4 runs (96 to 104 atoms): 507 to 585 s each on 16 vCPUs (AMD EPYC).", "r²SCAN+rVV10 elastic constants in VASP, 6 runs (96 to 104 atoms): 587 to 1,052 s each on 16 vCPUs (AMD EPYC, Intel Xeon).", "HSE06 levels in VASP, 4 runs (96 to 104 atoms): 91 to 320 s each on 16 vCPUs (AMD EPYC, Intel Xeon).", "r²SCAN optical spectrum in VASP, 4 runs (96 to 104 atoms): 332 to 677 s each on 16 vCPUs (AMD EPYC).", "melt and quench on the learned potential PET-MAD-S 1.6, 2 runs (96 atoms): 2,805 to 2,963 s each on 4 vCPUs (Intel Xeon)."]}